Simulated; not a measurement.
{"formula": "Rb2Zn3Se4", "space_group": "Ibam", "property": "electric field gradients and quadrupole couplings", "method": {"name": "r²SCAN+rVV10", "program": "dft", "known_error": "In our tests on 74 crystals, 83 quadrupole couplings of various elements lay typically 10% from the measured ones, and within 25% four times in five, though small ones can be far off."}, "notes": ["The gradients are for atoms at rest. Vzz is the tensor's principal value of largest size. A coupling is the size of eQVzz/h, for the isotope's tabulated quadrupole moment Q (Stone, IAEA, INDC(NDS)-0833, 2021). A site's number counts its element's sites in the structure's order.", "The remaining notes are on the crystal's structure and ground state.", "The gap in r²SCAN+rVV10 is typically 20 to 30% too narrow, by our tests."], "caution": "Some of these results are doubtful; see the notes after them.", "structure": {"cell": {"a": 5.91, "b": 11.535, "c": 13.903}, "sites": [["Rb", "8j", 0.2321, 0.3782, 0], ["Zn", "4a", 0, 0, 0.25], ["Zn", "8g", 0, 0.2717, 0.25], ["Se", "16k", 0.2257, 0.1308, 0.1473]], "relaxed_in": "r²SCAN+rVV10", "starting_structure": "a guess, made by putting other elements into another crystal's structure, and relaxing or resizing it with learned potentials"}, "values": {"sites": {"Rb": {"Vzz_1e21_V_per_m2": 1.24, "asymmetry": 0.47, "isotope": "87Rb", "quadrupole_coupling_size_MHz": 3.99, "highest_NQR_line_MHz": 2.07}, "Zn1": {"Vzz_1e21_V_per_m2": -0.42, "asymmetry": 0.14, "Vzz_axis": "along b", "isotope": "67Zn", "quadrupole_coupling_size_MHz": 1.24, "highest_NQR_line_MHz": 0.371}, "Zn2": {"Vzz_1e21_V_per_m2": -3.04, "asymmetry": 0.54, "Vzz_axis": "at 28° to its shortest bond (to Se)", "isotope": "67Zn", "quadrupole_coupling_size_MHz": 8.95, "highest_NQR_line_MHz": 2.56}, "Se": {"Vzz_1e21_V_per_m2": -8.19, "asymmetry": 0.81}}}, "ground_state": {"method": "r²SCAN+rVV10", "program": "dft", "energy_above_hull_meV_per_atom": 0, "magnetic_order": "none"}, "notes_on_the_results": {"notes": ["Where the asymmetry is near 1, Vzz's sign and axis say little."]}, "run_times": {"this_property": ["r²SCAN+rVV10 single point with electric field gradients (18 atoms, 80 k-points): 21 s on 16 vCPUs (Intel Xeon)."]}}